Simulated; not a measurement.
{"material": "amorphous SiO₂/largely crystalline HfO₂ with an oxide layer of 75% Gd and 25% Be", "family": "dipole layers between amorphous silica and largely crystalline hafnia", "design": {"dopant": "Be", "codopant": "Gd", "share": 75}, "added_cations_1e14_per_cm2": {"Be": 1.81, "Gd": 5.44}, "method": "Learned potentials made this structure. NEP89 quenched the two films, and PET-MAD relaxed them, and then, with every mass set to 25 u, melted the middle of the stack at 5000 K, held it at 3200 K for 4.5 ps, cooled it to 1400 K in 9 ps and then to 100 K, and relaxed it. r²SCAN in VASP at 420 eV (PAW, Γ point, dipole correction) then relaxed it for up to 12 steps, towards 0.12 eV/Å. Atoms tagged 0 stayed where the potentials put them, and those tagged 2 moved as one body. A threshold shift is the vacuum step of a blank, which is the same stack with a layer of HfO₂, less this stack's. The learned potential is poor for open 4f shells, so it melted Y in place of Gd, and only the DFT relaxation tells the two apart. There Gd is trivalent, with its 4f electrons held in the core, so their levels are left out of the gap. Our DFT code has no PAW file of Eu, Gd or Yb with 4f in the core, so VASP calculated these cells. The undoped ones are our DFT code's.", "check_against_measurements": "This method missed its check: for six elements, differences between mean shifts were 0.32 V off, where 0.25 was allowed and predicting no change gives 0.44. That supports a large change's direction, and not its size. The other quantities are unchecked. No measured shift was compared for Be. Measured with Gd alone, in other stacks: about −0.35 V from a cap of unknown dose, though +0.11 V without the gate's silicon overlayer (Caraveo-Frescas et al., Applied Physics Letters, 2012).", "limits": "There is no silicon channel, gate metal or fixed charge, and the layer was put at the interface by hand. The potentials have no explicit long-range electrostatics. PET-MAD's energies favour large dipoles more than r²SCAN's do, so it probably exaggerates differences between layers. The slab's free faces can set its gap. The melt's height is fixed by an assumed volume for each oxide, which the added thickness mostly repeats.", "note": "This is one small glass. Its step scatters from glass to glass by 0.6 to 1.2 V, depending on the layer, so only the mean of many is a prediction. A state's shares are of its weight inside VASP's PAW spheres, and another division would give other shares.", "zero_of_the_shifts": "The blank only adds HfO₂ to HfO₂, which should shift nothing, yet its vacuum step lies 0.26 ± 0.05 V from that of the stack with no layer, for an unknown cause. So the zero of these shifts is unsure by about that much, and those from the blank were mostly more negative than the measured ones.", "threshold_shift_of_all_cells_V": {"mean": -0.339, "standard_error": 0.062, "cells": 125, "mean_from_the_stack_with_no_layer": -0.072}, "r2SCAN": {"vacuum_step_hafnia_less_silica_eV": -0.862, "slab_gap_eV": 4.308, "highest_filled_state_shares": {"O": 0.93, "Si": 0.0, "Hf": 0.07, "Gd": 0.0, "Be": 0.0}, "lowest_empty_state_shares": {"O": 0.13, "Si": 0.0, "Hf": 0.87, "Gd": 0.0, "Be": 0.0}, "threshold_shift_V": -1.523, "largest_force_left_eV_per_angstrom": 0.077, "dopants": {"Be": {"effective_coordination_number": 2.74, "oxygen_bond_angstrom": 1.522, "share_of_its_oxygens_on_Si": 1.0, "share_of_its_oxygens_on_Hf": 0.17}, "Gd": {"effective_coordination_number": 5.29, "oxygen_bond_angstrom": 2.284, "share_of_its_oxygens_on_Si": 0.56, "share_of_its_oxygens_on_Hf": 0.48}}, "Si_O_Si_bridges": 39, "oxygens_on_one_Si": 18, "O_O_bonds": 0}, "structure_from_the_learned_potentials": {"cell_angstrom": [10.5, 10.5, 29.0], "elements": "O Si Si Si O O O Si O O O Si Si O Si O Si Si Si O Si O O Si O O O Si Si O O O O O Si O O Si O O Si O O O O Si O O Si O O O O Si O Si O O O Si Si O O Si O O O O O O O O Hf O O Hf O O O O Hf O O Hf Hf O Hf O O O Hf O Hf O O O O O Hf O Hf O O O Hf O O Hf O O Hf Hf O O Hf O O O O Hf Hf O O O O Hf O Hf O O Hf O O O Hf O O O Hf O Hf O O Hf Gd O O O Gd O O Be O Gd O Gd Gd O O Gd O O Be", "tags": "1110001111100100011011100101100111000101100000110010101100000111001000012121221112122112221111122121211122121111212222112211112222121122222211211111111111111111111", "positions_angstrom": [[2.495, 6.231, 13.973], [3.843, 6.677, 13.263], [6.291, 7.386, 9.287], [1.159, 3.825, 6.075], [6.919, 7.622, 6.091], [6.469, 1.469, 6.312], [10.255, 4.416, 10.122], [9.839, 5.296, 11.449], [4.422, 9.102, 16.457], [7.537, 10.484, 11.245], [10.315, 0.347, 10.759], [8.874, 3.632, 6.4], [10.361, 4.846, 8.576], [7.799, 7.351, 14.62], [3.841, 4.795, 5.879], [1.033, 4.197, 7.662], [7.846, 0.888, 6.989], [7.166, 1.033, 10.054], [4.73, 10.025, 9.946], [4.77, 3.497, 5.48], [7.424, 3.392, 11.928], [9.038, 9.319, 13.406], [4.304, 10.268, 11.51], [8.081, 8.376, 6.974], [1.217, 0.791, 8.312], [8.544, 4.549, 12.047], [1.856, 8.238, 7.492], [4.516, 9.527, 12.98], [0.805, 10.343, 9.578], [8.982, 2.022, 6.694], [10.392, 9.069, 8.944], [5.972, 4.098, 11.916], [5.58, 0.874, 9.709], [5.231, 6.659, 14.071], [2.26, 1.358, 7.209], [3.602, 4.779, 7.478], [3.718, 9.927, 8.702], [9.305, 8.13, 14.476], [2.317, 4.683, 5.286], [7.555, 2.523, 10.554], [0.151, 1.388, 14.904], [7.567, 8.204, 8.534], [1.594, 2.268, 6.06], [10.159, 4.002, 5.449], [4.715, 6.122, 5.557], [6.066, 3.047, 6.363], [4.049, 5.896, 11.831], [3.775, 0.16, 13.844], [0.318, 7.854, 7.968], [0.245, 6.421, 8.741], [1.668, 2.501, 11.914], [8.157, 9.908, 6.433], [10.426, 2.725, 13.933], [4.162, 3.597, 8.42], [10.434, 7.139, 13.989], [5.15, 5.108, 10.974], [7.372, 3.883, 5.838], [3.384, 2.216, 8.021], [7.768, 0.681, 8.575], [3.17, 9.232, 7.326], [5.41, 7.195, 6.567], [4.295, 4.201, 9.907], [6.306, 6.185, 10.39], [1.175, 3.436, 13.091], [5.585, 6.609, 8.082], [2.811, 0.039, 6.432], [1.983, 9.732, 10.459], [9.612, 7.793, 6.847], [8.996, 4.578, 7.723], [4.389, 8.449, 6.635], [5.712, 3.369, 7.935], [5.534, 8.614, 9.995], [3.987, 0.013, 23.285], [1.117, 0.254, 14.285], [5.459, 0.014, 21.9], [2.845, 10.421, 19.583], [2.694, 8.77, 23.657], [7.979, 7.012, 21.706], [6.666, 7.196, 17.804], [6.917, 10.332, 17.871], [8.34, 6.408, 16.47], [7.982, 3.513, 21.707], [9.178, 6.446, 18.371], [3.987, 3.514, 23.288], [6.571, 5.266, 22.192], [1.475, 8.814, 20.024], [0.36, 5.214, 18.246], [5.454, 7.014, 21.898], [10.388, 1.763, 23.708], [10.387, 8.765, 23.71], [5.901, 1.643, 17.394], [7.037, 5.267, 19.919], [7.742, 3.41, 19.39], [4.537, 0.459, 18.592], [1.291, 5.47, 20.037], [2.734, 0.014, 21.699], [5.135, 8.762, 23.713], [3.556, 8.252, 12.857], [9.239, 3.513, 23.288], [0.975, 1.88, 16.242], [1.32, 5.268, 22.186], [7.0, 4.979, 16.274], [2.31, 3.577, 14.216], [6.485, 1.575, 15.515], [1.324, 1.765, 22.185], [0.203, 7.017, 21.895], [9.702, 4.972, 16.336], [6.574, 1.764, 22.193], [1.749, 10.424, 17.842], [1.618, 1.6, 19.947], [5.363, 8.992, 18.125], [7.792, 7.164, 19.641], [5.459, 3.514, 21.901], [3.905, 8.656, 19.45], [1.323, 8.766, 22.183], [0.208, 0.015, 21.894], [10.386, 5.265, 23.711], [5.132, 5.265, 23.714], [9.689, 0.531, 18.607], [0.552, 1.956, 18.339], [9.237, 7.014, 23.288], [7.985, 0.008, 21.707], [5.73, 3.458, 18.413], [9.125, 8.694, 19.604], [9.127, 1.039, 15.241], [8.043, 10.423, 19.561], [2.732, 3.516, 21.704], [9.242, 0.011, 23.287], [7.945, 5.266, 23.661], [7.948, 1.766, 23.662], [5.436, 5.275, 17.687], [2.692, 5.27, 23.657], [7.846, 2.518, 17.569], [4.085, 4.936, 16.366], [6.572, 8.764, 22.191], [2.727, 7.023, 21.702], [0.206, 3.516, 21.895], [2.695, 1.767, 23.656], [3.984, 7.016, 23.286], [5.136, 1.764, 23.714], [2.628, 7.0, 19.58], [4.236, 6.097, 18.982], [7.945, 8.763, 23.664], [2.812, 3.532, 16.103], [9.168, 9.012, 11.147], [7.568, 2.511, 13.262], [9.798, 3.514, 19.017], [7.034, 1.681, 20.062], [2.035, 0.448, 12.236], [9.604, 6.855, 11.261], [0.58, 4.952, 12.598], [6.331, 7.659, 14.08], [6.63, 8.809, 20.035], [7.459, 0.432, 13.839], [1.403, 6.979, 17.915], [0.15, 8.847, 18.076], [2.976, 0.082, 15.896], [9.502, 8.314, 16.117], [1.649, 3.766, 17.73], [8.168, 3.169, 15.504], [6.018, 9.151, 13.49], [3.933, 1.969, 16.469], [1.056, 6.242, 13.61]]}, "structure_after_r2SCAN": {"cell_angstrom": [10.5, 10.5, 29.0], "elements": "O Si Si Si O O O Si O O O Si Si O Si O Si Si Si O Si O O Si O O O Si Si O O O O O Si O O Si O O Si O O O O Si O O Si O O O O Si O Si O O O Si Si O O Si O O O O O O O O Hf O O Hf O O O O Hf O O Hf Hf O Hf O O O Hf O Hf O O O O O Hf O Hf O O O Hf O O Hf O O Hf Hf O O Hf O O O O Hf Hf O O O O Hf O Hf O O Hf O O O Hf O O O Hf O Hf O O Hf Gd O O O Gd O O Be O Gd O Gd Gd O O Gd O O Be", "tags": "1110001111100100011011100101100111000101100000110010101100000111001000012121221112122112221111122121211122121111212222112211112222121122222211211111111111111111111", "positions_angstrom": [[2.317, 6.21, 13.917], [3.656, 6.653, 13.207], [6.277, 7.39, 9.29], [1.159, 3.825, 6.075], [6.919, 7.622, 6.091], [6.469, 1.469, 6.312], [10.191, 4.412, 10.111], [9.714, 5.304, 11.406], [4.062, 8.949, 16.348], [7.444, 10.558, 11.234], [10.262, 0.38, 10.719], [8.874, 3.632, 6.4], [10.361, 4.846, 8.576], [7.606, 7.184, 14.446], [3.841, 4.795, 5.879], [1.033, 4.197, 7.662], [7.846, 0.888, 6.989], [7.11, 1.088, 10.019], [4.72, 10.04, 9.943], [4.77, 3.497, 5.48], [7.3, 3.421, 11.897], [8.81, 9.25, 13.339], [4.272, 10.26, 11.497], [8.081, 8.376, 6.974], [1.217, 0.791, 8.312], [8.421, 4.568, 12.011], [1.856, 8.238, 7.492], [4.357, 9.477, 12.955], [0.772, 10.354, 9.565], [8.982, 2.022, 6.694], [10.392, 9.069, 8.944], [5.855, 4.137, 11.931], [5.529, 0.911, 9.677], [5.039, 6.586, 14.012], [2.26, 1.358, 7.209], [3.602, 4.779, 7.478], [3.718, 9.927, 8.702], [9.073, 8.035, 14.378], [2.317, 4.683, 5.286], [7.458, 2.591, 10.501], [-0.084, 1.378, 14.758], [7.567, 8.204, 8.534], [1.594, 2.268, 6.06], [10.159, 4.002, 5.449], [4.715, 6.122, 5.557], [6.066, 3.047, 6.363], [3.891, 5.911, 11.757], [3.647, 0.133, 13.814], [0.318, 7.854, 7.968], [0.245, 6.421, 8.741], [1.627, 2.599, 11.793], [8.157, 9.908, 6.433], [10.259, 2.652, 13.713], [4.162, 3.597, 8.42], [10.294, 7.149, 13.934], [5.05, 5.138, 10.97], [7.372, 3.883, 5.838], [3.384, 2.216, 8.021], [7.768, 0.681, 8.575], [3.17, 9.232, 7.326], [5.41, 7.195, 6.567], [4.258, 4.191, 9.9], [6.223, 6.206, 10.409], [1.027, 3.444, 12.988], [5.585, 6.609, 8.082], [2.811, 0.039, 6.432], [1.952, 9.752, 10.445], [9.612, 7.793, 6.847], [8.996, 4.578, 7.723], [4.389, 8.449, 6.635], [5.712, 3.369, 7.935], [5.552, 8.643, 9.983], [3.536, -0.052, 23.146], [0.9, 0.226, 14.183], [5.009, -0.05, 21.762], [2.421, 10.364, 19.466], [2.244, 8.706, 23.519], [7.529, 6.948, 21.567], [6.292, 7.165, 17.695], [6.501, 10.256, 17.769], [7.969, 6.364, 16.385], [7.532, 3.449, 21.568], [8.805, 6.415, 18.277], [3.537, 3.449, 23.149], [6.121, 5.202, 22.053], [1.064, 8.751, 19.908], [-0.033, 5.152, 18.156], [5.004, 6.95, 21.759], [9.938, 1.699, 23.57], [9.937, 8.7, 23.572], [5.532, 1.576, 17.293], [6.626, 5.212, 19.757], [7.332, 3.345, 19.292], [4.102, 0.368, 18.428], [0.872, 5.42, 19.931], [2.283, -0.05, 21.561], [4.684, 8.698, 23.575], [3.375, 8.23, 12.796], [8.789, 3.449, 23.15], [0.671, 1.892, 16.125], [0.87, 5.204, 22.048], [6.639, 4.934, 16.261], [2.082, 3.571, 14.188], [6.168, 1.509, 15.432], [0.874, 1.701, 22.046], [-0.247, 6.952, 21.757], [9.334, 4.949, 16.234], [6.124, 1.699, 22.055], [1.326, 10.411, 17.746], [1.186, 1.539, 19.836], [4.958, 8.91, 18.035], [7.385, 7.116, 19.518], [5.009, 3.45, 21.762], [3.462, 8.61, 19.317], [0.873, 8.702, 22.045], [-0.242, -0.049, 21.756], [9.935, 5.201, 23.572], [4.682, 5.2, 23.575], [9.265, 0.518, 18.542], [0.15, 1.899, 18.224], [8.786, 6.95, 23.149], [7.535, -0.057, 21.569], [5.352, 3.386, 18.319], [8.683, 8.656, 19.505], [8.896, 1.027, 15.119], [7.62, 10.376, 19.447], [2.281, 3.452, 21.565], [8.791, -0.053, 23.148], [7.495, 5.202, 23.523], [7.498, 1.702, 23.524], [5.082, 5.223, 17.649], [2.241, 5.205, 23.518], [7.458, 2.432, 17.493], [3.711, 4.892, 16.36], [6.122, 8.7, 22.052], [2.277, 6.959, 21.563], [-0.244, 3.452, 21.757], [2.245, 1.702, 23.518], [3.534, 6.951, 23.147], [4.685, 1.699, 23.575], [2.23, 6.94, 19.468], [3.876, 6.086, 18.915], [7.495, 8.699, 23.525], [2.472, 3.471, 16.087], [9.058, 9.039, 11.087], [7.392, 2.509, 13.208], [9.384, 3.464, 18.889], [6.597, 1.615, 19.937], [1.96, 0.529, 12.195], [9.482, 6.858, 11.191], [0.427, 4.967, 12.561], [6.153, 7.552, 13.956], [6.198, 8.74, 19.918], [7.219, 0.398, 13.75], [1.029, 6.888, 17.812], [-0.256, 8.786, 17.989], [2.669, 0.001, 15.829], [9.144, 8.246, 16.018], [1.256, 3.711, 17.675], [7.831, 3.145, 15.449], [5.848, 9.042, 13.437], [3.62, 1.928, 16.38], [0.889, 6.232, 13.568]]}, "run_times": ["melt and quench of 2 cells with the learned potential PET-MAD, 64 runs (163 atoms): 2,070 to 7,181 s each on 4 vCPUs (AMD EPYC, Intel Xeon).", "r²SCAN relaxation in VASP, 127 runs (163 atoms): 736 to 7,932 s each on 16 vCPUs (AMD EPYC, Intel Xeon).", "HSE06 single point in VASP, 4 runs (163 atoms): 1,262 to 3,246 s each on 16 vCPUs (AMD EPYC)."]}